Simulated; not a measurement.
{"formula": "K2PbSnCl6", "space_group": "R3", "property": "refractive index and optical absorption", "method": {"name": "r²SCAN with spin–orbit coupling, by independent particles, with the shift that would give HSE06's gap without the coupling, and without excitons, local fields or phonons", "program": "dft", "known_error": "In our tests it missed 15 measured gaps of compounds of Tl, Pb or Bi by 0.4 eV on average, mostly too low, and eight refractive indices were 4% too high."}, "notes": ["Each transition is smeared by 0.1 eV, which limits how well an onset is placed.", "If this is a halide perovskite, its gap with the coupling is far too narrow: in our tests by 0.5 eV with germanium, and in static cubic cells by 1.1 to 2.1 with tin and 1.5 with lead.", "The remaining notes are on the crystal's structure and ground state.", "Without spin–orbit coupling, the gap in r²SCAN+rVV10 of a halide of Tl or Pb is typically about 10% too narrow.", "With spin–orbit coupling a gap in r²SCAN+rVV10 is usually too narrow, so it needn't be nearer the real one than the gap without."], "structure": {"cell": {"a": 7.818, "c": 17.817}, "sites": [["K", "3a", 0, 0, 0], ["K", "3a", 0, 0, 0.5006], ["Pb", "3a", 0, 0, 0.2287], ["Sn", "3a", 0, 0, 0.7281], ["Cl", "9b", 0.0708, 0.3768, 0.7987], ["Cl", "9b", 0.08, 0.7002, 0.3024]], "relaxed_in": "r²SCAN+rVV10", "starting_structure": "a calculated one from the Alexandria database"}, "values": {"refractive_index_at_long_wavelengths": 1.91, "electronic_permittivity": 3.63, "refractive_index_at_589_nm": 2.0, "refractive_index_at_589_nm_by_polarisation": {"across c": 2.01, "along c": 1.96}, "birefringence_at_long_wavelengths": 0.041, "birefringence_at_589_nm": 0.051, "abbe_number": 11, "onset_of_direct_absorption_at_1_per_μm_eV": 3.02, "onset_above_band_gap_eV": 0.02, "onset_of_direct_absorption_at_10_per_μm_eV": 3.49, "direct_absorption_at_589_nm_per_μm": 0, "efficiency_of_an_ideal_solar_cell_0.5_μm_thick_by_direct_absorption_percent": 4.0}, "ground_state": {"method": "r²SCAN+rVV10", "program": "dft", "energy_above_hull_meV_per_atom": 45, "magnetic_order": "none"}, "notes_on_the_results": {"notes": ["Every transition is moved up by 0.42 eV, which without the coupling would make the least direct gap 3.78 eV, as in HSE06. The coupling narrows r²SCAN's least direct gap by 0.76 eV, to 2.60 eV, which the shift makes 3.02 eV. It narrows r²SCAN's band gap by 0.78 eV, and the same change turns the 3.78 eV in HSE06 into 3.00 eV.", "The polarisations' onsets lie close together: their spread, from where one reaches 1 per μm to where all do, is 0.04 eV.", "Up to 10 eV, the mean ε₂, smoothed by 0.1 eV, has peaks of 2.2 at 3.7 eV, 4.0 at 4.6 eV, 4.2 at 5.5 eV and 3.8 at 6.5 eV.", "Sunlight (AM1.5G) offers 1.9 mA/cm² above the band gap of 3.00 eV, of which a film 500 nm thick on a mirror, with no reflection at its front, absorbs 1.6. With only the radiative loss of a perfect absorber with that gap, a film's efficiency would be 4.0%.", "Without the coupling, by the same functional and shift, absorption would reach 1 per μm at 3.78 eV, which is at its band gap of 3.78 eV; the index at 589 nm would be 1.96; the Abbe number would be 15.4; a film's efficiency would be 0.3%."]}, "run_times": {"this_property": ["r²SCAN single point, 2 runs (10 atoms): 6 s (3×3×3 k-mesh) and 15 s (5×5×5 k-mesh) on 4 vCPUs (AMD EPYC).", "r²SCAN single point with band energies, 3 runs (10 atoms, 3×3×3 k-mesh): from 8 s (bands at 15 k-points) to 11 s (bands at 46 k-points) on 4 vCPUs (AMD EPYC), summing to 28 s.", "HSE06 single point with band energies (10 atoms, 3×3×3 k-mesh, bands at 2 k-points): 18 s on 16 vCPUs (AMD EPYC).", "r²SCAN+SOC single point with band energies (10 atoms, 3×3×3 k-mesh, with a search for the band edges over many further k-points): 7 s on 16 vCPUs (AMD EPYC).", "r²SCAN+SOC single point with independent-particle optics (10 atoms, 4×4×4 k-mesh, 12×12×12 k-mesh for the optics, 198 bands): 3.6 min on 16 vCPUs (AMD EPYC).", "r²SCAN single point with independent-particle optics (10 atoms, 4×4×4 k-mesh, 12×12×12 k-mesh for the optics, 99 bands): 47 s on 16 vCPUs (AMD EPYC).", "r²SCAN single point with independent-particle optics (10 atoms, 4×4×4 k-mesh, 99 bands, k·p interpolation between the k-points): 32 s on 4 vCPUs (AMD EPYC).", "Together these used 83 vCPU-minutes."]}}